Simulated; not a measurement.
{"formula": "RbKSnSeS2", "space_group": "P-1", "property": "relaxed structure and formation energy", "method": {"name": "r²SCAN+rVV10", "program": "dft"}, "notes": ["A learned potential took the relaxation's first steps, and DFT finished it. No distortion of lower symmetry was looked for, except any that an order of spins or orbitals brings, so the crystal may be unstable against one.", "The values with spin–orbit coupling rest on a further run, with no atom moved. All the others leave it out.", "The hull is built from a list of measured and predicted phases of these elements, in the same method. Most of those were relaxed by a learned potential and then loosely by DFT, which in a few left the potential's cell as it was.", "A label such as S1 counts that element's sites, in the structure's order.", "Our list of phases has no other structure of this formula, so none was compared.", "The gap in r²SCAN+rVV10 is typically 20 to 30% too narrow, by our tests."], "structure": {"cell": {"a": 6.867, "b": 7.622, "c": 8.467, "alpha": 76.39, "beta": 72.26, "gamma": 65.84}, "sites": [["Rb", "2i", 0.1707, 0.4474, 0.1745], ["K", "2i", 0.4088, 0.7863, 0.3749], ["Sn", "2i", 0.1426, 0.936, 0.8063], ["Se", "2i", 0.1337, 0.1899, 0.564], ["S", "2i", 0.2345, 0.0265, 0.0306], ["S", "2i", 0.3357, 0.6089, 0.769]], "relaxed_in": "r²SCAN+rVV10", "before_relaxation": {"source": "a calculated one from the Open Quantum Materials Database", "space_group": "P-1", "cell": {"a": 7.002, "b": 7.808, "c": 8.628, "alpha": 76.64, "beta": 72.11, "gamma": 65.82}, "sites": [["Rb", "2i", 0.1694, 0.4492, 0.1775], ["K", "2i", 0.4108, 0.7857, 0.3777], ["Sn", "2i", 0.1415, 0.934, 0.8096], ["Se", "2i", 0.131, 0.1834, 0.569], ["S", "2i", 0.2318, 0.0295, 0.0285], ["S", "2i", 0.336, 0.6121, 0.7718]]}}, "values": {"formation_energy_eV_per_atom": -1.098, "energy_above_hull_meV_per_atom": 0, "cohesive_energy_eV_per_atom": 3.44, "band_gap_eV": 2.41, "gap_is_direct": false, "least_direct_gap_eV": 2.52, "density_g_per_cm3": 3.36, "volume_Å3_per_atom": 31.83, "magnetic_order": "none", "formation_energy_with_spin_orbit_eV_per_atom": -1.096, "band_gap_with_spin_orbit_eV": 2.4, "least_direct_gap_with_spin_orbit_eV": 2.46, "dimensions_of_bonding": 3, "is_polar": false, "nearest_neighbours_Å": {"Sn–S": 2.34, "Sn–Se": 2.46, "K–S": 3.12, "Rb–S": 3.37}, "neighbours": {"Rb": "4 S at 3.37 to 3.55 Å and 2 Se at 3.41 and 3.50 Å [1 more S at 4.17 Å]", "K": "4 S (3 at 3.12 to 3.33 and 1 at 3.91 Å), 3 Se (1 at 3.36, 1 at 3.42 and 1 at 3.54 Å) and 1 Sn at 3.77 Å", "Sn": "3 S (1 at 2.34, 1 at 2.47 and 1 at 2.49 Å) and 1 Se at 2.46 Å [SnS₃Se tetrahedron, angles 93 to 120°]", "Se": "1 Sn at 2.46 Å, 3 K (1 at 3.36, 1 at 3.42 and 1 at 3.54 Å) and 2 Rb at 3.41 and 3.50 Å", "S1": "2 Sn at 2.47 and 2.49 Å (87° apart), 2 K at 3.33 and 3.91 Å and 1 Rb at 3.51 Å", "S2": "1 Sn at 2.34 Å, 2 K at 3.12 and 3.26 Å and 3 Rb (1 at 3.37, 1 at 3.41 and 1 at 3.55 Å)"}, "shortest_distances_of_other_pairs_Å": {"Sn–Sn": 3.4}, "lowest_mixture_of_other_formulas": [{"formula": "K2SnSeS2", "space_group": "P-1", "share_of_atoms": 0.5, "formation_energy_eV_per_atom": -1.087, "structure_is_from": "OQMD"}, {"formula": "Rb2SnSeS2", "space_group": "P-1", "share_of_atoms": 0.5, "formation_energy_eV_per_atom": -1.104, "structure_is_from": "OQMD"}], "energy_above_that_mixture_meV_per_atom": -3}, "notes_on_the_results": {"notes": ["Through its 1 Se and 3 S, Sn shares an edge with 1 Sn. That count leaves out Rb and K.", "The formation energy is relative to bcc Rb, bcc K, grey Sn, trigonal Se and orthorhombic S₈.", "No moments survive from a start with parallel spins.", "The band gap is indirect, from the zone-boundary point k = (0, 0.5, 0.5) to Γ. The least direct gap lies at Γ. Here k is in the reciprocal axes of the conventional cell."], "on_the_method": {"known_error": "On compounds with a large volume per atom in our tests, it missed measured formation enthalpies by 0.06 eV per atom and volumes by 1.7% on average. Its competing phases and elements may have used any of our builds. Put on one zero, their energies agreed within 0.13 meV per atom in nine of ten, but about one magnetic run in fifty ended in another state."}}, "run_times": {"relaxation_and_ground_state": ["The learned potential PET-MAD, first guess at the structure, which DFT may not use (12 atoms): 26 s on 4 vCPUs (Intel Xeon).", "r²SCAN+rVV10 single point, 2 runs (12 atoms): 11 s (36 k-points, spin-polarised) and 19 s (120 k-points) on 16 vCPUs (Intel Xeon).", "r²SCAN+rVV10 single point (12 atoms, 18 k-points): 11 s on 4 vCPUs (Intel Xeon).", "r²SCAN+rVV10 relaxation (12 atoms, 36 k-points, 5 steps): 12 s on 16 vCPUs (Intel Xeon).", "r²SCAN+rVV10 single point with band energies, 2 runs (12 atoms, 36 k-points): 11 s (bands at 29 k-points) and 24 s (bands at 105 k-points) on 16 vCPUs (Intel Xeon).", "r²SCAN+rVV10+SOC single point with band energies (12 atoms, 18 k-points, bands at 14 k-points): 29 s on 16 vCPUs (Intel Xeon).", "Together these used 31 vCPU-minutes."]}}